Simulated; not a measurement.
{"formula": "Ag3RuF8", "space_group": "C222", "property": "Mössbauer parameters", "of": {"nucleus": "99Ru"}, "method": {"name": "r²SCAN", "program": "dft", "known_error": "In our tests its isomer shifts missed 11 measured ones by 0.06 mm/s on average, of a range of 1.9."}, "notes": ["The parameters are for atoms at rest. Velocities are for the γ ray of 89.4 keV. The coupling is eQVzz, for the excited level's tabulated quadrupole moment Q of +231 mb (Stone, IAEA, INDC(NDS)-0833, 2021).", "The hyperfine field rests on the calculated magnetic order, leaves out its orbital and dipolar parts, which can be as large, and isn't given as a value. In our tests on two oxides, with parallel spins, it was 0.9 and 2.9 times the measured one.", "The isomer shift is against Ru metal, from the density at the nucleus by a straight line that is fitted to the measured shifts of 11 sites. Four of those are complex ions, which we calculated in salts of our own choice. We haven't compared this nucleus's calculated couplings with measured ones.", "The gradients are those of the magnetic state, whose order, uneven filling of the orbitals or slight distortion can give a site a gradient or an asymmetry that the structure's symmetry forbids.", "The gradient at Ru depends on how its open d shell is filled, which spin–orbit coupling, left out here, can change. In our tests on four salts of Fe with nearly degenerate d orbitals, the splittings were mostly 1.6 to 3 times too large.", "The remaining notes are on the crystal's structure and ground state.", "Without a U, r²SCAN can turn an insulating oxide or halide with moments into a metal.", "r²SCAN can give a metal moments that are too large, or that the real one lacks, and can choose the wrong order."], "caution": "The crystal's structure or ground state is in some doubt; see the notes after the results.", "structure": {"cell": {"a": 5.62, "b": 10.863, "c": 7.105}, "sites": [["Ag", "2a", 0, 0, 0], ["Ag", "4k", 0.25, 0.25, 0.7648], ["Ru", "2d", 0, 0, 0.5], ["F", "4g", 0, 0.1938, 0], ["F", "4h", 0, 0.1752, 0.5], ["F", "8l", 0.2317, 0.0069, 0.6939]], "relaxed_in": "r²SCAN", "starting_structure": "a calculated one from the Alexandria database"}, "values": {"sites": {"Ru": {"isomer_shift_mm_per_s": -0.17, "quadrupole_coupling_mm_per_s": 0.74, "Vzz_1e21_V_per_m2": 9.57, "asymmetry": 0.25, "Vzz_axis": "along b (towards a neighbouring F)", "contact_hyperfine_field_T": null}}}, "ground_state": {"method": "r²SCAN", "program": "dft", "energy_above_hull_meV_per_atom": 80, "magnetic_order": "antiferromagnetic"}, "notes_on_the_results": {"notes": ["At Ru the calculation gives a contact hyperfine field of size 45.3 T.", "By Löwdin's projections, Ru's d orbitals hold 5.74 electrons, and dxy + dx²−y² − (dxz + dyz)/2 − dz² is +0.21, with z along the axis of Vzz. These counts move charge from anions to cations, so they compare only between sites with like neighbours, and to about 0.03 electron. A positive imbalance makes Vzz more positive, but uneven p orbitals, which aren't counted, often outweigh it.", "The remaining notes are on the crystal's structure and ground state.", "The ground state leaves out spin–orbit coupling, which is strong on Ru, and can change or remove the moments, and with them the order and any gap."]}, "run_times": {"this_property": ["r²SCAN single point with electric field gradients, 2 runs (24 atoms, spin-polarised): 2.5 min (210 k-points) and 4.7 min (448 k-points) on 16 vCPUs (AMD EPYC).", "r²SCAN single point (24 atoms, 240 k-points, spin-polarised): 6.6 min on 16 vCPUs (AMD EPYC).", "Together these used 3.7 vCPU-hours."]}}